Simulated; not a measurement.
{"formula": "CsVO(PO4)", "space_group": "P2_12_12_1", "property": "piezoelectric response", "method": {"name": "r²SCAN+U (U = 1 eV on V), from the Berry phases and stresses of strained cells, the Born charges and the vibrations at Γ, at 0 K, with those charges from Berry phases, and with the electronic permittivity in HSE06, in its magnetic order", "program": "dft", "known_error": "In our tests of r²SCAN on three crystals like wurtzite, d₃₃ was 2 to 20% from the measured one, and a soft crystal's coefficients, or those whose electrons' and atoms' parts largely cancel, can be much further off; none of those tests was on a magnet."}, "notes": ["Perturbation theory here doesn't take r²SCAN with spin, so the electronic permittivity, on which k² and g rest in part, is HSE06's. In our tests HSE06's electronic permittivity was 5% below the measured one in MnO, and 7 to 25% below PBEsol+U's in four oxides.", "The coefficients are the independent ones of one domain, in Voigt's notation, with x along a and y in the plane of a and b. e is for a held strain, and d for a free crystal. Both change sign in the inverted crystal.", "The remaining notes are on the crystal's structure and ground state.", "r²SCAN+U can choose the wrong magnetic order, or give one to a crystal that really has none.", "A U can give moments to a compound with one d electron that really has none, as it does the metal SrVO₃, and VO₂, whose ions really pair."], "caution": "Some of these results are doubtful; see the notes after them.", "values": {"largest_longitudinal_e_C_per_m2": 0.07, "largest_longitudinal_d_pC_per_N": 1.9, "largest_shear_d_pC_per_N": 4.0, "size_of_hydrostatic_d_pC_per_N": 0.0, "largest_longitudinal_g_mV_m_per_N": 39.5, "largest_thickness_coupling_k2_percent": 0.2, "largest_shear_thickness_coupling_k2_percent": 0.6, "largest_clamped_film_e31f_C_per_m2": 0.08, "largest_harvesting_figure_GPa": 0.13, "e_C_per_m2": {"e14": -0.06, "e25": -0.08, "e36": -0.03}, "d_pC_per_N": {"d14": -4.0, "d25": -3.5, "d36": -2.3}, "elastic_constants_GPa": {"C11": 39.5, "C12": 17.8, "C13": 12.1, "C22": 44.7, "C23": 32.1, "C33": 54.7, "C44": 15.9, "C55": 22.0, "C66": 11.9}}, "structure": {"cell": {"a": 7.391, "b": 7.702, "c": 9.758}, "sites": [["Cs", "4a", 0.1311, 0.1357, 0.336], ["V", "4a", 0.1113, 0.5691, 0.5399], ["P", "4a", 0.1579, 0.3647, 0.8446], ["O", "4a", 0.0129, 0.7529, 0.6586], ["O", "4a", 0.0507, 0.9588, 0.0257], ["O", "4a", 0.1557, 0.5062, 0.9587], ["O", "4a", 0.1739, 0.7409, 0.3934], ["O", "4a", 0.1922, 0.4442, 0.7041]], "relaxed_in": "r²SCAN+U (U = 1 eV on V)", "starting_structure": "a measured one from the Crystallography Open Database"}, "ground_state": {"method": "r²SCAN+U", "program": "dft", "energy_above_hull_meV_per_atom": 0, "magnetic_order": "ferromagnetic", "kind_of_order_is_decided_in_this_method": false}, "notes_on_the_results": {"notes": ["The longitudinal e is largest in size along (x, y, z) = (0.58, 0.58, 0.58), at −0.07 C/m². Of that, +0.19 comes from the electrons with the atoms held, and −0.26 from the atoms' shifts.", "A plate's most nearly longitudinal thickness vibration has a coupling k² of up to 0.2%, with the plate's normal along (x, y, z) = (0.63, 0.60, 0.49). Along it, the static permittivity with the cell held is 5.4, and the stiffness against stretching is 49 GPa. A shear thickness vibration's k² is up to 0.6%, with the normal along (x, y, z) = (0.67, 0.74, 0.00). Its motion is along (x, y, z) = (0.00, 0.00, 1.00), with an e of 0.07 C/m² in size and a stiffness at zero field of 18.7 GPa. The static permittivity along that normal is 5.2.", "In a film that its substrate holds in the plane, the transverse coefficient e₃₁,f, which is the charge on its faces for a stretch in the plane, is up to 0.08 C/m² in size, with the film's normal along b. With that normal, e₃₁,f is −0.08 C/m² for a stretch along (x, y, z) = (0.71, 0.00, 0.71), against +0.08 for one across that. Of the −0.08, +0.18 comes from the electrons with the atoms held, and −0.26 from the atoms' shifts. The harvesting figure e₃₁,f²/ε is up to 0.13 GPa, with the normal along b, where the film's relative permittivity is 5.1.", "In size, the largest longitudinal d is 1.9 pC/N, along (x, y, z) = (0.58, 0.58, 0.58). The largest voltage coefficient g of a plate with electrodes on its faces, which is d over the free crystal's permittivity, both along its normal, is 39.5 mV m/N, along (x, y, z) = (0.58, 0.58, 0.57). The largest shear coefficient of any cut is 4.0 pC/N in size, with the field along a, and the shear in the plane normal to the field. The crystal isn't polar, so an equal pressure on all sides gives no polarisation.", "No total e here reaches 0.1 C/m², and two programs' values can differ by 0.02 C/m², so e and the figures that follow from it are rough.", "For comparison, the crystal was relaxed again and calculated wholly in PBEsol, with a U of 2.4 eV on V. Its volume there is 0.8% smaller. Its gap on the k-mesh is then 2.64 eV. That gives a largest longitudinal e of 0.05 C/m² and d of 1.5 pC/N. That relaxation, and any run in PBEsol with phonons or Berry phases, count in this record's times, but not in its values.", "The remaining notes are on the crystal's structure and ground state.", "The magnetic order is undecided, since the lowest states are too close to rank with confidence.", "The gap depends on the order: in r²SCAN+U and on the same k-points, another state, with opposed spins and no net moment, has a gap that is 0.07 eV wider."]}, "run_times": {"this_property": ["r²SCAN+U finite-difference Γ-point phonons with their ground state (32 atoms, 36 k-points, spin-polarised): 17 min on 16 vCPUs (AMD EPYC).", "r²SCAN+U single point with Berry-phase polarisation, 56 runs (32 atoms, 48 k-points, spin-polarised): 26 to 60 s each on 16 vCPUs (AMD EPYC), summing to 38 min.", "HSE06 single point (32 atoms, 8 k-points, spin-polarised): 5.1 min on 16 vCPUs (AMD EPYC).", "HSE06 DFPT permittivity and Born charges with their ground state (32 atoms, 8 k-points, further k-points of its own for the field's response, spin-polarised): 6.4 min on 32 vCPUs (AMD EPYC).", "PBEsol+U single point, 2 runs (32 atoms, 3×3×3 k-mesh, spin-polarised): 32 to 44 s each on 4 vCPUs (AMD EPYC).", "PBEsol+U single point (32 atoms, 72 k-points, spin-polarised): 36 s on 16 vCPUs (AMD EPYC).", "PBEsol+U search for the lowest filling of the orbitals (32 atoms, 4 k-points, spin-polarised, light settings): 18 s on 4 vCPUs (AMD EPYC).", "PBEsol+U relaxation (32 atoms, 3×3×3 k-mesh, spin-polarised, 6 steps): 32 s on 16 vCPUs (AMD EPYC).", "PBEsol+U single point with band energies, 2 runs (32 atoms, 72 k-points, spin-polarised): 34 s (bands at 18 k-points) and 41 s (bands at 43 k-points) on 16 vCPUs (AMD EPYC).", "PBEsol+U DFPT Γ-point phonons, permittivity and Born charges with their ground state (32 atoms, 36 k-points, further k-points of its own for the field's response, spin-polarised): 6.9 min on 16 vCPUs (AMD EPYC).", "PBEsol+U single point with Berry-phase polarisation, 7 runs (32 atoms, 48 k-points, spin-polarised): 18 to 32 s each on 16 vCPUs (AMD EPYC), summing to 3.0 min.", "Together these used 23 vCPU-hours."]}}